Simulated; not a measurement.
{"series": "Wet etching of Y(OH)F(H₂O)–OY(OH)₂(H₂O), with 3 further water molecules", "what_changes": "the etchant", "about": "These values are gathered from the members' own records, and the series may have further members that aren't given here. A pair of members is compared in the methods that have both. The methods disagree on it if two put it in opposite orders, each by more than any stated margin, and it's otherwise too close to tell if one is within that margin. Signs are counted likewise. A percentage is null where the mean size is within the margin. Agreement between methods doesn't show that they're right.", "quantities": [{"quantity": "the free-energy barrier at 25 °C, in kJ/mol, as the largest rise from the separate reactants, their complex or an intermediate", "methods_and_checks": ["Each cluster is a free molecule, whose name gives the bond that breaks after a dash, or as atoms 1 and 2 of its SMILES, and one step's rate isn't a film's etch rate. The functionals' values are def2-TZVPD single points by PySCF 2.15.1, in SMD water unless another continuum is named, on B3LYP-D4's structures, which a learned potential proposed, and with B3LYP-D4's vibrations. Any CCSD(T) is Psi4 1.11's DLPNO, with MP2's correction to the basis limit and ωB97M-V's solvation. The separate reactants are the cluster alone, and the etchant with its waters, each at 1 mol/L but for water, which is pure. Every method's barrier is along the path whose top is the lowest found by ωB97M-V, though it may start from a minimum beside that path, and every method's highest free energy is on that same path, which needn't be the lowest by the other methods. These calculations missed their check against measurements. ωB97M-V's barriers are 13 kJ/mol (17%) off on average for molecules in water, and order 49 of 53 clearly different pairs rightly, but its differences are about as far off as the measured ones are large. Against films' etch rates it's 27 kJ/mol (30%) off for Si, Ge and their compounds, and 44 (54%) too low for metals' oxides. It orders only 24 of 35 clear pairs of films rightly, and wrongly makes nitride faster than silica in dilute HF, and Ge slower than Si in H₂O₂.", "A metal starts with at most four neighbours here, fewer than it has in many solids, and so may react far more easily than its film. Its levels include its uptake of water, which is taken to be fast, so they aren't like for like with a nonmetal's. It can take up only the case's own few waters, which it shares with any second metal, so it may still have too few.", {"for": ["OH⁻", "H₃O⁺ (hydrolysis)"], "about": "Water's own path also runs in such a bath, so a barrier above water's doesn't mean that this etchant slows the step."}, {"for": ["HF with H₃O⁺", "HCl"], "about": "The etchant's parts start together, and the cost of bringing them together from a dilute bath is left out."}], "members": [{"member": "water", "note": "Hydrolysis. The cluster's form has OH(Y) and OH(Y)(Y) in place of the named form's O(Y)(Y) and OH₂(Y), since none was found that is clearly lower by ωB97M-V.", "ωB97M-V": 36.6, "PBE0-D3(BJ)": 33.5, "r²SCAN-D4": 28.7, "LC-ωPBE-D3(BJ)": 34.6, "ωB97M-V in C-PCM": 49.0}, {"member": "OH⁻", "note": "Hydrolysis. The cluster's form has OH(Y) and OH(Y)(Y) in place of the named form's O(Y)(Y) and OH₂(Y), since none was found that is clearly lower by ωB97M-V.", "ωB97M-V": 35.2, "PBE0-D3(BJ)": 36.3, "r²SCAN-D4": 34.5, "LC-ωPBE-D3(BJ)": 33.4, "ωB97M-V in C-PCM": 33.6}, {"member": "H₃O⁺ (hydrolysis)", "note": "Hydrolysis. The cluster's form has OH(Y) and OH(Y)(Y) in place of the named form's O(Y)(Y) and OH₂(Y), since none was found that is clearly lower by ωB97M-V.", "ωB97M-V": 50.8, "PBE0-D3(BJ)": 40.3, "r²SCAN-D4": 42.9, "LC-ωPBE-D3(BJ)": 45.6, "ωB97M-V in C-PCM": 65.4}, {"member": "HF", "note": "Binding first. The cluster's form has OH(Y) and OH(Y)(Y) in place of the named form's O(Y)(Y) and OH₂(Y), since none was found that is clearly lower by ωB97M-V.", "ωB97M-V": 36.7, "PBE0-D3(BJ)": 24.4, "r²SCAN-D4": 29.3, "LC-ωPBE-D3(BJ)": 29.9, "ωB97M-V in C-PCM": 49.1}, {"member": "F⁻", "note": "Binding first. The cluster's form has OH(Y) and OH(Y)(Y) in place of the named form's O(Y)(Y) and OH₂(Y), since none was found that is clearly lower by ωB97M-V. Its record lists a doubt.", "ωB97M-V": 34.1, "PBE0-D3(BJ)": 32.1, "r²SCAN-D4": 31.5, "LC-ωPBE-D3(BJ)": 31.5, "ωB97M-V in C-PCM": 47.8}, {"member": "HF₂⁻", "note": "Binding first. The cluster's form has OH(Y) and OH(Y)(Y) in place of the named form's O(Y)(Y) and OH₂(Y), since none was found that is clearly lower by ωB97M-V.", "ωB97M-V": 48.6, "PBE0-D3(BJ)": 49.2, "r²SCAN-D4": 47.0, "LC-ωPBE-D3(BJ)": 47.4, "ωB97M-V in C-PCM": 46.6}, {"member": "HF with H₃O⁺", "note": "Binding first. Its zero leaves out the coming together of HF and H₃O⁺ from a dilute bath, whose free energy is +21 kJ/mol by ωB97M-V at 1 mol/L, from three waters round each. The cluster's form has OH(Y) and OH(Y)(Y) in place of the named form's O(Y)(Y) and OH₂(Y), since none was found that is clearly lower by ωB97M-V.", "ωB97M-V": 46.3, "PBE0-D3(BJ)": 35.2, "r²SCAN-D4": 37.7, "LC-ωPBE-D3(BJ)": 41.2, "ωB97M-V in C-PCM": 62.0}, {"member": "H₃PO₄", "note": "Binding first. The cluster's form has OH(Y) and OH(Y)(Y) in place of the named form's O(Y)(Y) and OH₂(Y), since none was found that is clearly lower by ωB97M-V. Its record lists a doubt.", "ωB97M-V": 40.7, "PBE0-D3(BJ)": 39.6, "r²SCAN-D4": 35.6, "LC-ωPBE-D3(BJ)": 38.9, "ωB97M-V in C-PCM": 69.3}, {"member": "HCl", "note": "Binding first. Its zero leaves out the coming together of Cl⁻ and H₃O⁺ from a dilute bath, whose free energy is +22 kJ/mol by ωB97M-V at 1 mol/L, from three waters round each. The cluster's form has OH(Y) and OH(Y)(Y) in place of the named form's O(Y)(Y) and OH₂(Y), since none was found that is clearly lower by ωB97M-V.", "ωB97M-V": 50.0, "PBE0-D3(BJ)": 46.4, "r²SCAN-D4": 41.6, "LC-ωPBE-D3(BJ)": 45.4, "ωB97M-V in C-PCM": 71.5}, {"member": "H₂O₂, keeping its O–O bond", "note": "Binding first. The cluster's form has OH(Y) and OH(Y)(Y) in place of the named form's O(Y)(Y) and OH₂(Y), since none was found that is clearly lower by ωB97M-V.", "ωB97M-V": 44.1, "PBE0-D3(BJ)": 31.1, "r²SCAN-D4": 33.5, "LC-ωPBE-D3(BJ)": 38.1, "ωB97M-V in C-PCM": 57.5}], "agreement": {"margin": 4.0, "all methods": {"on_each_member's_sign": {"agree": 10, "disagree": 0}, "on_each_pair's_order": {"agree": 14, "disagree": 10, "too_close_to_tell": 21}}, "PBE0-D3(BJ) against ωB97M-V": {"on_each_member's_sign": {"agree": 10, "disagree": 0}, "on_each_pair's_order": {"agree": 21, "disagree": 2, "too_close_to_tell": 22}, "mean_difference": -5.5, "mean_absolute_difference_as_percent_of_the_mean_size": 13.8, "mean_absolute_difference_in_changes_between_members_as_percent_of_their_mean_size": 84.7}, "r²SCAN-D4 against ωB97M-V": {"on_each_member's_sign": {"agree": 10, "disagree": 0}, "on_each_pair's_order": {"agree": 26, "disagree": 0, "too_close_to_tell": 19}, "mean_difference": -6.08, "mean_absolute_difference_as_percent_of_the_mean_size": 14.4, "mean_absolute_difference_in_changes_between_members_as_percent_of_their_mean_size": 50.9}, "LC-ωPBE-D3(BJ) against ωB97M-V": {"on_each_member's_sign": {"agree": 10, "disagree": 0}, "on_each_pair's_order": {"agree": 29, "disagree": 0, "too_close_to_tell": 16}, "mean_difference": -3.71, "mean_absolute_difference_as_percent_of_the_mean_size": 8.8, "mean_absolute_difference_in_changes_between_members_as_percent_of_their_mean_size": 31.2}, "ωB97M-V in C-PCM against ωB97M-V": {"on_each_member's_sign": {"agree": 10, "disagree": 0}, "on_each_pair's_order": {"agree": 22, "disagree": 3, "too_close_to_tell": 20}, "mean_difference": 12.9, "mean_absolute_difference_as_percent_of_the_mean_size": 32.1, "mean_absolute_difference_in_changes_between_members_as_percent_of_their_mean_size": 133.1}}}, {"quantity": "the path's highest free energy above the separate reactants at 25 °C, in kJ/mol", "methods_and_checks": ["Each cluster is a free molecule, whose name gives the bond that breaks after a dash, or as atoms 1 and 2 of its SMILES, and one step's rate isn't a film's etch rate. The functionals' values are def2-TZVPD single points by PySCF 2.15.1, in SMD water unless another continuum is named, on B3LYP-D4's structures, which a learned potential proposed, and with B3LYP-D4's vibrations. Any CCSD(T) is Psi4 1.11's DLPNO, with MP2's correction to the basis limit and ωB97M-V's solvation. The separate reactants are the cluster alone, and the etchant with its waters, each at 1 mol/L but for water, which is pure. Every method's barrier is along the path whose top is the lowest found by ωB97M-V, though it may start from a minimum beside that path, and every method's highest free energy is on that same path, which needn't be the lowest by the other methods. These calculations missed their check against measurements. ωB97M-V's barriers are 13 kJ/mol (17%) off on average for molecules in water, and order 49 of 53 clearly different pairs rightly, but its differences are about as far off as the measured ones are large. Against films' etch rates it's 27 kJ/mol (30%) off for Si, Ge and their compounds, and 44 (54%) too low for metals' oxides. It orders only 24 of 35 clear pairs of films rightly, and wrongly makes nitride faster than silica in dilute HF, and Ge slower than Si in H₂O₂.", "A metal starts with at most four neighbours here, fewer than it has in many solids, and so may react far more easily than its film. Its levels include its uptake of water, which is taken to be fast, so they aren't like for like with a nonmetal's. It can take up only the case's own few waters, which it shares with any second metal, so it may still have too few.", {"for": ["OH⁻", "H₃O⁺ (hydrolysis)"], "about": "Water's own path also runs in such a bath, so a barrier above water's doesn't mean that this etchant slows the step."}, {"for": ["HF with H₃O⁺", "HCl"], "about": "The etchant's parts start together, and the cost of bringing them together from a dilute bath is left out."}], "members": [{"member": "water", "ωB97M-V": -40.5, "PBE0-D3(BJ)": -28.3, "r²SCAN-D4": -49.5, "LC-ωPBE-D3(BJ)": -34.5, "ωB97M-V in C-PCM": -77.0}, {"member": "OH⁻", "ωB97M-V": -54.3, "PBE0-D3(BJ)": -32.5, "r²SCAN-D4": -52.4, "LC-ωPBE-D3(BJ)": -41.5, "ωB97M-V in C-PCM": -123.9}, {"member": "H₃O⁺ (hydrolysis)", "ωB97M-V": -92.2, "PBE0-D3(BJ)": -74.6, "r²SCAN-D4": -91.2, "LC-ωPBE-D3(BJ)": -84.2, "ωB97M-V in C-PCM": -131.0}, {"member": "HF", "ωB97M-V": -91.7, "PBE0-D3(BJ)": -71.5, "r²SCAN-D4": -90.5, "LC-ωPBE-D3(BJ)": -83.9, "ωB97M-V in C-PCM": -136.5}, {"member": "F⁻", "ωB97M-V": -38.8, "PBE0-D3(BJ)": -18.5, "r²SCAN-D4": -42.8, "LC-ωPBE-D3(BJ)": -23.6, "ωB97M-V in C-PCM": -98.3}, {"member": "HF₂⁻", "ωB97M-V": -64.4, "PBE0-D3(BJ)": -45.4, "r²SCAN-D4": -69.5, "LC-ωPBE-D3(BJ)": -52.4, "ωB97M-V in C-PCM": -113.3}, {"member": "HF with H₃O⁺", "ωB97M-V": -176.8, "PBE0-D3(BJ)": -151.9, "r²SCAN-D4": -164.9, "LC-ωPBE-D3(BJ)": -166.8, "ωB97M-V in C-PCM": -228.4}, {"member": "H₃PO₄", "ωB97M-V": -136.4, "PBE0-D3(BJ)": -121.0, "r²SCAN-D4": -138.8, "LC-ωPBE-D3(BJ)": -132.3, "ωB97M-V in C-PCM": -161.2}, {"member": "HCl", "ωB97M-V": -101.6, "PBE0-D3(BJ)": -78.4, "r²SCAN-D4": -94.7, "LC-ωPBE-D3(BJ)": -93.0, "ωB97M-V in C-PCM": -148.2}, {"member": "H₂O₂, keeping its O–O bond", "ωB97M-V": -60.9, "PBE0-D3(BJ)": -47.8, "r²SCAN-D4": -74.9, "LC-ωPBE-D3(BJ)": -52.6, "ωB97M-V in C-PCM": -105.7}], "agreement": {"margin": 4.0, "all methods": {"on_each_member's_sign": {"agree": 10, "disagree": 0}, "on_each_pair's_order": {"agree": 38, "disagree": 4, "too_close_to_tell": 3}}, "PBE0-D3(BJ) against ωB97M-V": {"on_each_member's_sign": {"agree": 10, "disagree": 0}, "on_each_pair's_order": {"agree": 41, "disagree": 0, "too_close_to_tell": 4}, "mean_difference": 18.8, "mean_absolute_difference_as_percent_of_the_mean_size": 21.9, "mean_absolute_difference_in_changes_between_members_as_percent_of_their_mean_size": 10.0}, "r²SCAN-D4 against ωB97M-V": {"on_each_member's_sign": {"agree": 10, "disagree": 0}, "on_each_pair's_order": {"agree": 40, "disagree": 0, "too_close_to_tell": 5}, "mean_difference": -1.16, "mean_absolute_difference_as_percent_of_the_mean_size": 6.7, "mean_absolute_difference_in_changes_between_members_as_percent_of_their_mean_size": 17.5}, "LC-ωPBE-D3(BJ) against ωB97M-V": {"on_each_member's_sign": {"agree": 10, "disagree": 0}, "on_each_pair's_order": {"agree": 42, "disagree": 0, "too_close_to_tell": 3}, "mean_difference": 9.28, "mean_absolute_difference_as_percent_of_the_mean_size": 10.8, "mean_absolute_difference_in_changes_between_members_as_percent_of_their_mean_size": 7.7}, "ωB97M-V in C-PCM against ωB97M-V": {"on_each_member's_sign": {"agree": 10, "disagree": 0}, "on_each_pair's_order": {"agree": 40, "disagree": 2, "too_close_to_tell": 3}, "mean_difference": -46.6, "mean_absolute_difference_as_percent_of_the_mean_size": 54.3, "mean_absolute_difference_in_changes_between_members_as_percent_of_their_mean_size": 28.3}}}, {"quantity": "the free energy of the whole reaction with the neutral reagent, between separate molecules with no explicit water at 25 °C, in kJ/mol", "methods_and_checks": ["Each cluster is a free molecule, whose name gives the bond that breaks after a dash, or as atoms 1 and 2 of its SMILES, and one step's rate isn't a film's etch rate. The functionals' values are def2-TZVPD single points by PySCF 2.15.1, in SMD water unless another continuum is named, on B3LYP-D4's structures, which a learned potential proposed, and with B3LYP-D4's vibrations. Any CCSD(T) is Psi4 1.11's DLPNO, with MP2's correction to the basis limit and ωB97M-V's solvation. The separate reactants are the cluster alone, and the etchant with its waters, each at 1 mol/L but for water, which is pure.", "Against eight measured equilibria, ωB97M-V's net reactions are 28 kJ/mol (109%) too favourable for the four in which HF replaces a borate's OH, and 6 (47%) off on average for the rest.", {"for": ["HF"], "about": "Against the NBS tables (Wagman et al., J. Phys. Chem. Ref. Data 11, Suppl. 2, 1982), ωB97M-V in SMD hydrates a lone HF 14 kJ/mol (43%) too weakly, and a water 4 kJ/mol (16%) too strongly, which by itself makes the side with HF too high."}], "members": [{"member": "water", "note": "The form of [OH][Y]([OH])(<-[OH2])[O][Y]([OH])(<-[OH2])[F] that is used has OH(Y) and OH(Y)(Y) in place of the named form's O(Y)(Y) and OH₂(Y), since none was found that is clearly lower by ωB97M-V.", "ωB97M-V": 39.3, "PBE0-D3(BJ)": 45.6, "r²SCAN-D4": 43.3, "LC-ωPBE-D3(BJ)": 43.6, "CCSD(T)": 39.9, "ωB97M-V in C-PCM": 49.2}, {"member": "HF", "note": "The form of [OH][Y]([OH])(<-[OH2])[O][Y]([OH])(<-[OH2])[F] that is used has OH(Y) and OH(Y)(Y) in place of the named form's O(Y)(Y) and OH₂(Y), since none was found that is clearly lower by ωB97M-V.", "ωB97M-V": -32.6, "PBE0-D3(BJ)": -25.9, "r²SCAN-D4": -29.9, "LC-ωPBE-D3(BJ)": -32.0, "CCSD(T)": -30.9, "ωB97M-V in C-PCM": -18.8}, {"member": "H₃PO₄", "note": "The form of [OH][Y]([OH])(<-[OH2])[O][Y]([OH])(<-[OH2])[F] that is used has OH(Y) and OH(Y)(Y) in place of the named form's O(Y)(Y) and OH₂(Y), since none was found that is clearly lower by ωB97M-V. The form of O=P(O)(O)[O][Y]([OH])(<-[OH2])[F] that is used has O(P) and OH₂(Y) in place of the named form's OH(P) and OH(Y), since none was found that is clearly lower by ωB97M-V.", "ωB97M-V": -34.1, "PBE0-D3(BJ)": -30.5, "r²SCAN-D4": -30.5, "LC-ωPBE-D3(BJ)": -36.4, "CCSD(T)": -35.2, "ωB97M-V in C-PCM": 18.2}, {"member": "HCl", "note": "The form of [OH][Y]([OH])(<-[OH2])[O][Y]([OH])(<-[OH2])[F] that is used has OH(Y) and OH(Y)(Y) in place of the named form's O(Y)(Y) and OH₂(Y), since none was found that is clearly lower by ωB97M-V.", "ωB97M-V": -37.7, "PBE0-D3(BJ)": -34.1, "r²SCAN-D4": -33.6, "LC-ωPBE-D3(BJ)": -32.4, "CCSD(T)": -38.6, "ωB97M-V in C-PCM": -26.6}, {"member": "H₂O₂, keeping its O–O bond", "note": "The form of [OH][Y]([OH])(<-[OH2])[O][Y]([OH])(<-[OH2])[F] that is used has OH(Y) and OH(Y)(Y) in place of the named form's O(Y)(Y) and OH₂(Y), since none was found that is clearly lower by ωB97M-V.", "ωB97M-V": 24.6, "PBE0-D3(BJ)": 32.5, "r²SCAN-D4": 24.4, "LC-ωPBE-D3(BJ)": 32.1, "CCSD(T)": 21.1, "ωB97M-V in C-PCM": 30.2}], "agreement": {"margin": 4.0, "all methods": {"on_each_member's_sign": {"agree": 4, "disagree": 1}, "on_each_pair's_order": {"agree": 7, "disagree": 1, "too_close_to_tell": 2}}, "PBE0-D3(BJ) against ωB97M-V": {"on_each_member's_sign": {"agree": 5, "disagree": 0}, "on_each_pair's_order": {"agree": 8, "disagree": 0, "too_close_to_tell": 2}, "mean_difference": 5.62, "mean_absolute_difference_as_percent_of_the_mean_size": 16.7, "mean_absolute_difference_in_changes_between_members_as_percent_of_their_mean_size": 5.5}, "r²SCAN-D4 against ωB97M-V": {"on_each_member's_sign": {"agree": 5, "disagree": 0}, "on_each_pair's_order": {"agree": 7, "disagree": 0, "too_close_to_tell": 3}, "mean_difference": 2.84, "mean_absolute_difference_as_percent_of_the_mean_size": 8.7, "mean_absolute_difference_in_changes_between_members_as_percent_of_their_mean_size": 4.7}, "LC-ωPBE-D3(BJ) against ωB97M-V": {"on_each_member's_sign": {"agree": 5, "disagree": 0}, "on_each_pair's_order": {"agree": 7, "disagree": 0, "too_close_to_tell": 3}, "mean_difference": 3.08, "mean_absolute_difference_as_percent_of_the_mean_size": 11.9, "mean_absolute_difference_in_changes_between_members_as_percent_of_their_mean_size": 11.4}, "CCSD(T) against ωB97M-V": {"on_each_member's_sign": {"agree": 5, "disagree": 0}, "on_each_pair's_order": {"agree": 8, "disagree": 0, "too_close_to_tell": 2}, "mean_difference": -0.64, "mean_absolute_difference_as_percent_of_the_mean_size": 4.6, "mean_absolute_difference_in_changes_between_members_as_percent_of_their_mean_size": 5.7}, "ωB97M-V in C-PCM against ωB97M-V": {"on_each_member's_sign": {"agree": 4, "disagree": 1}, "on_each_pair's_order": {"agree": 8, "disagree": 0, "too_close_to_tell": 2}, "mean_difference": 18.5, "mean_absolute_difference_as_percent_of_the_mean_size": 55.1, "mean_absolute_difference_in_changes_between_members_as_percent_of_their_mean_size": 45.7}}}]}